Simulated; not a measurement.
{"formula": "K2AgBi", "space_group": "Cmcm", "property": "band gap under pressure", "method": {"name": "r²SCAN+rVV10, from cells of slightly less and more volume with the shape and atoms relaxed, at 0 K", "program": "dft", "known_error": "In our tests of r²SCAN on nine mostly stiff crystals without moments, the gap's dE/d ln V was on average 1.0 eV from the measured one and its dE/dP 7 meV per GPa, though a soft crystal's error per GPa can be many times that."}, "notes": ["The slopes leave out spin–orbit coupling, which can change them.", "The remaining notes are on the crystal's structure and ground state.", "The gap in r²SCAN+rVV10 is typically 20 to 30% too narrow, by our tests.", "With spin–orbit coupling a gap in r²SCAN+rVV10 is usually too narrow, so it needn't be nearer the real one than the gap without."], "values": {"gap_slope_with_pressure_meV_per_GPa": 175, "gap_slope_with_log_volume_eV": -3.32, "least_direct_gap_slope_with_log_volume_eV": -2.93, "hydrostatic_bulk_modulus_GPa": 19.0}, "structure": {"cell": {"a": 10.543, "b": 8.387, "c": 6.286}, "sites": [["K", "8g", 0.1732, 0.3486, 0.25], ["Ag", "4a", 0, 0, 0], ["Bi", "4c", 0, 0.7271, 0.25]], "relaxed_in": "r²SCAN+rVV10", "starting_structure": "a measured one from the Crystallography Open Database"}, "ground_state": {"method": "r²SCAN+rVV10", "program": "dft", "energy_above_hull_meV_per_atom": 0, "band_gap_eV": 1.21, "band_gap_with_spin_orbit_eV": 1.02, "magnetic_order": "none"}, "notes_on_the_results": {"notes": ["With 2% less and more volume (steps of 0.02 in ln V), and the shape and atoms relaxed, the pressure changes by +0.40 and −0.36 GPa, which is a bulk modulus of 19.0 GPa. Each 1% of volume changes a by 0.38%, b by 0.24% and c by 0.38%.", "The r²SCAN+rVV10 gap changes by +67 meV when squeezed and by −65 meV when stretched, so dE/d ln V is −3.32 eV and dE/dP is 174.9 meV per GPa.", "The least direct gap changes by +59 meV when squeezed and by −58 meV when stretched, so its dE/d ln V is −2.93 eV and its dE/dP is 154.4 meV per GPa.", "The remaining notes are on the crystal's structure and ground state.", "The crystal's relaxation began in space group C222_1 with 8 atoms in the primitive cell, and ended within 0.03 Å of the higher symmetry of space group Cmcm."]}, "run_times": {"this_property": ["r²SCAN+rVV10 relaxation in a fixed cell, 6 runs (8 atoms, 144 k-points): from 7 s (1 step) to 13 s (4 steps) on 16 vCPUs (AMD EPYC), summing to 64 s.", "r²SCAN+rVV10 single point with band energies, 3 runs (8 atoms, 36 k-points, bands at 39 k-points): 12 to 14 s each on 4 vCPUs (AMD EPYC), summing to 38 s.", "Together these used 20 vCPU-minutes."]}}